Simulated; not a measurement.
{"formula": "MoO3", "space_group": "Pna2_1", "property": "refractive index and optical absorption", "method": {"name": "r²SCAN by independent particles, moved to HSE06's gap, without excitons, local fields, phonons or spin–orbit coupling", "program": "dft", "known_error": "In our tests on 54 crystals with direct gaps over 1.2 eV, it missed the refractive index measured below the gap by 3% on average, while Abbe numbers were about a quarter too high, and absorption near the edge was often only half the measured."}, "notes": ["The onsets share the error of HSE06's gap. In our tests on 25 oxides of early transition metals to which it gave 2 to 4 eV, HSE06 missed the measured gap, mostly an edge of absorption, by 0.4 eV on average, and was usually too wide.", "Coordinates of k are in the reciprocal axes of the conventional cell.", "The remaining notes are on the crystal's structure and ground state.", "The gap in r²SCAN is typically 20 to 30% too narrow, by our tests."], "structure": {"cell": {"a": 5.587, "b": 5.423, "c": 7.163}, "sites": [["Mo", "4a", 0.0834, 0.006, 0], ["O", "4a", 0.0083, 0.9309, 0.2479], ["O", "4a", 0.1987, 0.2867, 0.4594], ["O", "4a", 0.2488, 0.271, 0.0362]], "relaxed_in": "r²SCAN", "starting_structure": "a calculated one from the Materials Project"}, "values": {"refractive_index_at_long_wavelengths": 2.34, "electronic_permittivity": 5.5, "refractive_index_at_589_nm": 2.47, "refractive_index_at_589_nm_by_polarisation": {"along a": 2.31, "along b": 2.51, "along c": 2.59}, "birefringence_at_long_wavelengths": 0.219, "birefringence_at_589_nm": 0.28, "abbe_number": 14, "onset_of_direct_absorption_at_1_per_μm_eV": 3.52, "onset_above_band_gap_eV": 0.44, "onset_of_direct_absorption_at_10_per_μm_eV": 3.89, "direct_absorption_at_589_nm_per_μm": 0, "efficiency_of_an_ideal_solar_cell_0.5_μm_thick_by_direct_absorption_percent": 1.5}, "measured": ["Measured on MoO3 (Pnma): electronic permittivity 5.7.", "Measured on MoO3 (Pnma): electronic permittivity 5.31.", "Measured on MoO3 (Pnma): refractive index 2.3."], "ground_state": {"method": "r²SCAN", "program": "dft", "energy_above_hull_meV_per_atom": 0, "magnetic_order": "none"}, "notes_on_the_results": {"notes": ["Every transition is moved up by 0.90 eV, which makes the least direct gap 3.13 eV, as in HSE06. The band gap in HSE06 is 3.08 eV, and without phonons nothing is absorbed between the two.", "The transition across r²SCAN's least direct gap, at a point near k = (0.5, 0.5, 0.12), is weak: its Kane energy 2|p|²/m is 0.04 eV, as a mean over polarisations (0.11 along a, 0.02 along b and 0.00 along c). That is summed over the 2 transitions within about 0.03 eV of the lowest. The first transition at that point whose mean Kane energy is 1 eV or more lies 0.74 eV higher.", "Direct absorption that is under 1 per μm, but can still matter in a thick piece, begins at the least direct gap of 3.13 eV.", "Some polarisation reaches 1 per μm at 3.47 eV, and at 3.78 eV all of them do, a spread of 0.31 eV. By axis, it is first reached at 3.56 eV along a, 3.78 eV along b and 3.47 eV along c.", "Up to 10 eV, the mean ε₂, smoothed, has peaks of 10 at 5.7 eV and 5.2 at 9.4 eV.", "Sunlight (AM1.5G) offers 1.4 mA/cm² above the band gap of 3.08 eV, of which a film 500 nm thick on a mirror, with no reflection at its front, absorbs 0.6 by direct transitions. With only the radiative loss of a perfect absorber with that gap, a film's efficiency would be 1.5%.", "The remaining notes are on the crystal's structure and ground state.", "The crystal's relaxation began in space group Pc with 16 atoms in the primitive cell, and ended within 0.03 Å of the higher symmetry of space group Pna2_1."]}, "run_times": {"this_property": ["HSE06 single point with band energies (16 atoms, 54 k-points, bands at 7 k-points): 42 s on 16 vCPUs (AMD EPYC).", "r²SCAN single point with independent-particle optics, 2 runs (16 atoms, 72 k-points): 24 s (1 k-point for the optics, 43 empty bands) and 5.2 min (68 empty bands) on 4 vCPUs (AMD EPYC).", "Together these used 34 vCPU-minutes."]}}